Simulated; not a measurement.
{"formula": "La6C2NCl3", "space_group": "C2/m", "property": "band gap", "method": {"name": "HSE06, without phonons or spin–orbit coupling", "program": "dft", "known_error": "In our tests HSE06 closed several narrow gaps, of up to 0.3 eV, and an optical one of 0.75 eV. A zero can also be false where the real crystal has a lower symmetry."}, "notes": ["The calculation keeps the crystal's symmetry, so it could miss a gap that needs orbitals or charges to order, or atoms to pair."], "values": {"band_gap_eV": 0.0}, "structure": {"cell": {"a": 6.611, "b": 11.449, "c": 7.642, "beta": 106.77}, "sites": [["La", "4i", 0.2659, 0, 0.8075], ["La", "8j", 0.229, 0.165, 0.1919], ["C", "4g", 0, 0.3337, 0], ["N", "2a", 0, 0, 0], ["Cl", "2d", 0, 0.5, 0.5], ["Cl", "4h", 0, 0.1696, 0.5]], "relaxed_in": "r²SCAN", "starting_structure": "a calculated one from the Alexandria database"}, "ground_state": {"method": "r²SCAN", "program": "dft", "energy_above_hull_meV_per_atom": 0, "band_gap_eV": 0.0, "magnetic_order": "none"}, "run_times": {"this_property": ["HSE06 single point with band energies (12 atoms, 63 k-points, bands at 13 k-points): 51 s on 16 vCPUs (Intel Xeon)."]}}